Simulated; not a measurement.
{"formula": "Al3O3(PO4)", "space_group": "R3m", "property": "quasiparticle band gap", "method": {"name": "G₀W₀ from r²SCAN, without phonons or spin–orbit coupling", "program": "dft", "known_error": "In our tests on 11 crystals to which it gave over 7 eV, G₀W₀ from r²SCAN missed the measured band gap by 0.45 eV on average and by up to 0.9, and was too wide in all five oxides and too narrow in three of four fluorides."}, "notes": ["Excitons absorb light below this gap: by some tens of meV in a covalent semiconductor, by up to several tenths of an eV in an oxide, and by 1 to 4 eV where molecular ions or separate groups, such as NO₂⁻ or VO₄³⁻, hold them.", "The DFT code gives the quasiparticle levels, and our own scripts extrapolate them in plane waves and k-points and interpolate them onto a denser mesh of k-points.", "Coordinates of k are in the reciprocal axes of the conventional cell."], "values": {"band_gap_eV": 8.98, "gap_type": "indirect", "valence_top_at": "zone-boundary point k = (0.5, 0, 0.5)", "conduction_bottom_at": "Γ", "least_direct_gap_eV": 9.09, "least_direct_gap_at": "Γ", "numerical_error_eV": 0.07, "quasiparticle_weight_at_valence_top": 0.82, "quasiparticle_weight_at_conduction_bottom": 0.87, "gap_between_the_same_states_in_r²SCAN_eV": 6.28, "gap_between_the_same_states_with_bare_exchange_eV": 16.3}, "structure": {"cell": {"a": 7.701, "c": 6.509}, "sites": [["Al", "9b", 0.1272, 0.8728, 0], ["P", "3a", 0, 0, 0.5832], ["O", "3a", 0, 0, 0.8266], ["O", "9b", 0.2063, 0.7937, 0.7723], ["O", "9b", 0.2245, 0.7755, 0.188]], "relaxed_in": "r²SCAN", "starting_structure": "a calculated one, made by putting other elements into a structure from the Materials Project or the Crystallography Open Database and relaxing it with the learned potential PET-OMat"}, "ground_state": {"method": "r²SCAN", "program": "dft", "energy_above_hull_meV_per_atom": 18, "band_gap_eV": 6.28, "magnetic_order": "none"}, "notes_on_the_results": {"notes": ["On 64 k-points, with the screening and the empty bands cut off at 100 eV, G₀W₀'s gap is an unconverged 8.48 eV. Extrapolating the mesh, from 32 and 64 points, changes that by −0.01 eV. Extrapolating the basis, by runs with harder PAW files and cutoffs of up to 400 eV on a coarser mesh, and by a remainder that is fitted to higher cutoffs in small cells, changes it by +0.51 eV. The numerical error is about ±0.07 eV, mostly from the basis.", "Leaving out phonons usually makes so wide a gap wider than the real one, but G₀W₀ itself can fall short here, and the two errors then partly cancel: against measured gaps with the phonons' narrowing removed, G₀W₀ from r²SCAN was 0.3 eV too narrow in MgO and 0.9 in LiF."]}, "run_times": {"this_property": ["G₀W₀@r²SCAN quasiparticle energies with their ground state, 5 runs (11 atoms): from 11 s (4 k-points, 281 bands, 100 eV screening cutoff) to 75 s (4 k-points, 1,101 bands, 260 eV screening cutoff) on 4 vCPUs (Intel Xeon), summing to 3.0 min.", "G₀W₀@r²SCAN quasiparticle energies with their ground state (11 atoms, 4 k-points, 2,064 bands, 400 eV screening cutoff): 69 s on 16 vCPUs (Intel Xeon).", "r²SCAN single point with band energies (11 atoms, 100 k-points, bands at 13 k-points): 14 s on 4 vCPUs (Intel Xeon).", "Together these used 31 vCPU-minutes."]}}